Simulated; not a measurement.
{"material": "amorphous SiO₂/largely crystalline HfO₂ with an oxide layer of 75% Tb and 25% Ca", "family": "dipole layers between amorphous silica and largely crystalline hafnia", "design": {"dopant": "Tb", "codopant": "Ca", "share": 25}, "added_cations_1e14_per_cm2": {"Ca": 1.81, "Tb": 5.44}, "method": "Learned potentials made this structure. NEP89 quenched the two films, and PET-MAD relaxed them, and then, with every mass set to 25 u, melted the middle of the stack at 5000 K, held it at 3200 K for 4.5 ps, cooled it to 1400 K in 9 ps and then to 100 K, and relaxed it. r²SCAN in our DFT code at 500 eV (PAW, Γ point, dipole correction) then relaxed it for up to 12 steps, towards 0.12 eV/Å. Atoms tagged 0 stayed where the potentials put them, and those tagged 2 moved as one body. The undoped stacks' and crystalline oxides' values were calculated beforehand in our DFT code, with the same PAW files. A threshold shift is the vacuum step of a blank, which is the same stack with a layer of HfO₂, less this stack's. The learned potential is poor for open 4f shells, so it melted Y in place of Tb, and only the DFT relaxation tells the two apart. There Tb is trivalent, with its 4f electrons held in the core, so their levels are left out of the gap.", "check_against_measurements": "This method missed its check: for six elements, differences between mean shifts were 0.32 V off, where 0.25 was allowed and predicting no change gives 0.44. That supports a large change's direction, and not its size. The other quantities are unchecked. No measured shift was compared for Ca. No measured shift was compared for Tb.", "limits": "There is no silicon channel, gate metal or fixed charge, and the layer was put at the interface by hand. The potentials have no explicit long-range electrostatics. PET-MAD's energies favour large dipoles more than r²SCAN's do, so it probably exaggerates differences between layers. The slab's free faces can set its gap. The melt's height is fixed by an assumed volume for each oxide, which the added thickness mostly repeats.", "note": "This is one small glass. Its step scatters from glass to glass by 0.6 to 1.2 V, depending on the layer, so only the mean of many is a prediction. A state's shares are as our DFT code divides it among the atoms, and another division would give other shares.", "caution": "Some of these results are doubtful; see the notes after them.", "zero_of_the_shifts": "The blank only adds HfO₂ to HfO₂, which should shift nothing, yet its vacuum step lies 0.26 ± 0.05 V from that of the stack with no layer, for an unknown cause. So the zero of these shifts is unsure by about that much, and those from the blank were mostly more negative than the measured ones.", "threshold_shift_of_all_cells_V": {"mean": -0.544, "standard_error": 0.074, "cells": 127, "mean_from_the_stack_with_no_layer": -0.282}, "r2SCAN": {"vacuum_step_hafnia_less_silica_eV": -0.029, "slab_gap_eV": 4.026, "highest_filled_state_shares": {"Si": 0.0, "O": 0.96, "Hf": 0.04, "Ca": 0.0, "Tb": 0.0}, "lowest_empty_state_shares": {"Si": 0.17, "O": 0.67, "Hf": 0.03, "Ca": 0.03, "Tb": 0.1}, "threshold_shift_V": -1.375, "largest_force_left_eV_per_angstrom": 0.169, "dopants": {"Ca": {"effective_coordination_number": 3.6, "oxygen_bond_angstrom": 2.24, "share_of_its_oxygens_on_Si": 0.71, "share_of_its_oxygens_on_Hf": 0.29}, "Tb": {"effective_coordination_number": 4.96, "oxygen_bond_angstrom": 2.269, "share_of_its_oxygens_on_Si": 0.44, "share_of_its_oxygens_on_Hf": 0.64}}, "Si_O_Si_bridges": 41, "oxygens_on_one_Si": 14, "O_O_bonds": 0}, "structure_from_the_learned_potentials": {"cell_angstrom": [10.5, 10.5, 29.0], "elements": "Si O Si O O Si Si O Si O O O O Si O Si O O O O Si O Si O O Si Si Si O O O O Si O O Si O O O Si O O O Si O Si O O O O O O O Si Si O O O O O O O Si Si Si O Si O O Si O O O Hf O O O Hf Hf O Hf O O O O O O O O O O Hf O O O Hf O O O Hf O O O O O Hf O O O Hf O Hf O Hf Hf O Hf O O O O O Hf Hf O Hf Hf O O O Hf O Hf Hf O O Hf O O O Hf O Hf Hf Ca O O Tb Tb O Tb O O Ca O O O O Tb O Tb O Tb", "tags": "0000110001101111111110100001111010101101010011010100110011100000000011001221112122121221222111111121221122212212212212111222111122122112212221111111111111111111111", "positions_angstrom": [[4.75, 7.036, 8.616], [2.42, 5.132, 5.87], [0.911, 1.338, 6.135], [9.968, 1.146, 5.366], [6.386, 0.646, 12.241], [7.283, 5.598, 9.254], [4.015, 5.354, 6.248], [6.361, 6.863, 8.826], [9.177, 10.267, 5.799], [10.063, 7.958, 9.655], [7.037, 1.251, 9.728], [8.077, 5.046, 7.968], [5.349, 2.739, 11.281], [3.582, 0.718, 10.845], [3.557, 1.185, 12.406], [0.922, 7.578, 12.965], [3.434, 4.379, 10.161], [1.031, 1.204, 15.719], [4.532, 0.879, 9.507], [2.077, 8.76, 9.484], [1.95, 4.583, 9.436], [4.184, 5.686, 7.856], [3.026, 8.272, 10.698], [8.884, 2.545, 8.081], [4.571, 6.675, 5.459], [6.017, 2.934, 6.223], [1.333, 4.062, 6.463], [6.821, 1.884, 11.234], [2.212, 7.647, 11.933], [7.975, 8.388, 11.443], [3.893, 9.56, 11.19], [9.097, 10.41, 7.439], [6.188, 2.76, 16.846], [2.568, 8.235, 5.479], [6.172, 4.536, 9.735], [8.727, 3.839, 7.107], [0.695, 9.038, 13.667], [7.96, 2.785, 11.805], [7.56, 3.459, 6.018], [9.112, 7.41, 10.886], [10.188, 4.301, 6.47], [7.309, 5.416, 13.713], [1.618, 2.688, 5.629], [0.97, 7.788, 8.831], [1.49, 6.19, 9.21], [0.743, 1.985, 10.716], [4.386, 8.223, 7.555], [2.101, 1.138, 10.337], [6.209, 0.022, 7.474], [10.038, 1.159, 9.919], [0.701, 8.116, 7.297], [10.209, 9.089, 5.278], [0.908, 3.633, 10.325], [4.966, 4.254, 10.783], [6.171, 10.5, 5.844], [0.667, 1.459, 7.734], [8.386, 6.011, 10.383], [5.17, 5.27, 12.014], [4.14, 7.259, 10.096], [5.818, 1.536, 5.383], [7.659, 10.104, 5.269], [1.819, 3.884, 7.985], [4.148, 8.184, 5.933], [5.887, 1.155, 8.584], [1.2, 8.951, 5.993], [4.926, 4.071, 5.83], [9.696, 1.158, 8.325], [5.078, 9.391, 5.343], [0.448, 2.037, 12.286], [5.691, 5.209, 13.595], [1.77, 10.483, 6.004], [5.759, 2.565, 7.793], [1.265, 9.413, 17.862], [4.347, 2.497, 23.307], [0.347, 9.501, 21.719], [6.762, 4.289, 20.089], [2.442, 7.752, 16.267], [5.501, 9.546, 19.507], [7.013, 7.747, 22.204], [6.003, 9.342, 14.445], [4.35, 5.996, 23.306], [3.204, 0.748, 23.729], [6.597, 0.68, 20.173], [5.646, 7.746, 23.676], [1.546, 7.766, 20.043], [0.349, 5.999, 21.718], [5.598, 9.5, 21.72], [3.885, 0.511, 15.482], [0.394, 4.247, 23.673], [8.123, 2.497, 21.915], [8.126, 5.998, 21.913], [2.808, 4.327, 18.317], [6.82, 7.797, 20.005], [9.259, 5.791, 17.968], [4.294, 0.809, 19.146], [5.37, 6.004, 19.563], [9.605, 0.734, 19.369], [9.568, 7.942, 19.373], [8.454, 4.247, 23.726], [0.136, 5.982, 19.589], [5.595, 2.498, 21.72], [3.205, 7.748, 23.728], [2.201, 4.181, 16.233], [6.804, 6.003, 18.119], [0.344, 2.496, 21.716], [9.599, 2.496, 23.303], [3.203, 4.248, 23.731], [4.891, 6.441, 14.274], [5.645, 4.246, 23.676], [9.602, 9.496, 23.307], [6.951, 2.408, 18.276], [9.598, 5.996, 23.304], [0.397, 0.748, 23.676], [0.529, 3.039, 16.239], [1.762, 4.248, 22.203], [2.875, 9.498, 21.916], [5.53, 10.003, 16.186], [5.598, 5.997, 21.719], [4.297, 7.787, 19.736], [9.922, 4.073, 14.909], [1.544, 4.292, 20.015], [8.456, 0.749, 23.731], [4.349, 9.498, 23.305], [7.012, 0.747, 22.205], [3.996, 6.022, 17.85], [0.243, 9.68, 19.648], [8.006, 7.646, 18.18], [1.711, 2.526, 18.108], [2.872, 2.498, 21.918], [2.876, 5.996, 21.916], [5.428, 2.372, 19.637], [5.645, 0.749, 23.678], [1.762, 0.747, 22.201], [2.799, 7.73, 18.315], [4.267, 4.199, 19.731], [8.124, 9.498, 21.922], [1.764, 7.747, 22.202], [4.178, 9.295, 17.644], [8.455, 7.745, 23.73], [0.396, 7.749, 23.675], [7.011, 4.247, 22.202], [9.518, 4.189, 19.986], [8.104, 4.195, 18.548], [0.2, 2.415, 19.569], [9.541, 3.946, 12.594], [1.185, 6.584, 14.203], [6.297, 1.433, 15.887], [5.097, 1.714, 13.865], [0.481, 8.444, 15.853], [6.751, 9.29, 17.781], [3.074, 5.975, 15.329], [8.934, 7.711, 16.268], [4.668, 2.991, 17.418], [1.621, 0.659, 13.627], [5.136, 3.8, 14.213], [1.547, 0.738, 20.099], [9.701, 3.023, 17.736], [7.166, 3.995, 16.43], [6.176, 8.999, 12.384], [1.516, 6.008, 18.156], [2.732, 0.655, 17.439], [10.147, 6.975, 12.106], [8.434, 5.523, 15.542]]}, "structure_after_r2SCAN": {"cell_angstrom": [10.5, 10.5, 29.0], "elements": "Si O Si O O Si Si O Si O O O O Si O Si O O O O Si O Si O O Si Si Si O O O O Si O O Si O O O Si O O O Si O Si O O O O O O O Si Si O O O O O O O Si Si Si O Si O O Si O O O Hf O O O Hf Hf O Hf O O O O O O O O O O Hf O O O Hf O O O Hf O O O O O Hf O O O Hf O Hf O Hf Hf O Hf O O O O O Hf Hf O Hf Hf O O O Hf O Hf Hf O O Hf O O O Hf O Hf Hf Ca O O Tb Tb O Tb O O Ca O O O O Tb O Tb O Tb", "tags": "0000110001101111111110100001111010101101010011010100110011100000000011001221112122121221222111111121221122212212212212111222111122122112212221111111111111111111111", "positions_angstrom": [[4.75, 7.036, 8.616], [2.42, 5.132, 5.87], [0.911, 1.338, 6.135], [9.968, 1.146, 5.366], [6.29, 0.738, 12.273], [7.274, 5.592, 9.233], [4.015, 5.354, 6.248], [6.361, 6.863, 8.826], [9.177, 10.267, 5.799], [10.047, 7.93, 9.625], [7.023, 1.242, 9.733], [8.077, 5.046, 7.968], [5.393, 2.844, 11.259], [3.544, 0.783, 10.775], [3.54, 1.442, 12.243], [0.88, 7.705, 12.853], [3.428, 4.381, 10.12], [1.248, 1.506, 15.425], [4.515, 0.895, 9.462], [2.047, 8.793, 9.469], [1.944, 4.607, 9.416], [4.184, 5.686, 7.856], [3.006, 8.324, 10.687], [8.884, 2.545, 8.081], [4.571, 6.675, 5.459], [6.017, 2.934, 6.223], [1.333, 4.062, 6.463], [6.824, 1.882, 11.239], [2.188, 7.582, 11.855], [7.931, 8.436, 11.349], [3.758, 9.656, 11.231], [9.097, 10.41, 7.439], [6.47, 3.223, 16.398], [2.568, 8.235, 5.479], [6.173, 4.459, 9.53], [8.727, 3.839, 7.107], [0.714, 9.238, 13.356], [7.959, 2.817, 11.758], [7.56, 3.459, 6.018], [9.056, 7.435, 10.849], [10.188, 4.301, 6.47], [7.376, 5.874, 13.398], [1.618, 2.688, 5.629], [0.97, 7.788, 8.831], [1.505, 6.202, 9.181], [0.731, 2.009, 10.65], [4.386, 8.223, 7.555], [2.065, 1.167, 10.224], [6.209, 0.022, 7.474], [10.011, 1.166, 9.912], [0.701, 8.116, 7.297], [10.209, 9.089, 5.278], [0.869, 3.679, 10.283], [5.001, 4.29, 10.624], [6.171, 10.5, 5.844], [0.667, 1.459, 7.734], [8.366, 5.997, 10.375], [5.322, 5.458, 11.66], [4.133, 7.349, 10.065], [5.818, 1.536, 5.383], [7.659, 10.104, 5.269], [1.819, 3.884, 7.985], [4.148, 8.184, 5.933], [5.887, 1.155, 8.584], [1.2, 8.951, 5.993], [4.926, 4.071, 5.83], [9.696, 1.158, 8.325], [5.078, 9.391, 5.343], [0.455, 2.101, 12.21], [5.78, 5.71, 13.215], [1.77, 10.483, 6.004], [5.759, 2.565, 7.793], [1.546, 9.764, 17.486], [4.617, 2.902, 22.853], [0.617, 9.905, 21.265], [7.026, 4.685, 19.629], [2.783, 8.236, 15.814], [5.762, 9.956, 19.122], [7.283, 8.151, 21.75], [6.452, 9.377, 14.536], [4.62, 6.4, 22.852], [3.474, 1.152, 23.275], [6.869, 1.1, 19.721], [5.916, 8.15, 23.223], [1.805, 8.142, 19.598], [0.619, 6.404, 21.265], [5.868, 9.904, 21.267], [4.126, 0.871, 15.127], [0.664, 4.651, 23.22], [8.393, 2.901, 21.462], [8.396, 6.402, 21.46], [3.063, 4.722, 17.857], [7.074, 8.193, 19.582], [9.526, 6.197, 17.504], [4.564, 1.245, 18.729], [5.632, 6.391, 19.126], [9.867, 1.138, 18.919], [9.828, 8.345, 18.905], [8.724, 4.652, 23.273], [0.414, 6.392, 19.13], [5.865, 2.903, 21.266], [3.475, 8.152, 23.274], [2.428, 4.546, 15.77], [7.048, 6.418, 17.676], [0.614, 2.9, 21.262], [9.869, 2.9, 22.85], [3.473, 4.652, 23.278], [5.018, 7.13, 13.531], [5.915, 4.651, 23.222], [9.872, 9.901, 22.853], [7.234, 2.818, 17.804], [9.868, 6.4, 22.85], [0.667, 1.153, 23.222], [0.769, 3.38, 15.814], [2.032, 4.652, 21.749], [3.145, 9.903, 21.463], [5.834, 10.474, 15.924], [5.868, 6.401, 21.265], [4.554, 8.138, 19.306], [10.12, 4.336, 14.482], [1.809, 4.725, 19.547], [8.726, 1.154, 23.277], [4.619, 9.902, 22.852], [7.282, 1.152, 21.752], [4.248, 6.41, 17.326], [0.481, 10.074, 19.228], [8.227, 8.056, 17.757], [1.964, 2.944, 17.681], [3.142, 2.903, 21.464], [3.146, 6.401, 21.463], [5.72, 2.79, 19.189], [5.915, 1.153, 23.224], [2.032, 1.151, 21.748], [3.085, 8.131, 17.875], [4.518, 4.614, 19.273], [8.394, 9.902, 21.469], [2.034, 8.152, 21.749], [4.464, 9.707, 17.308], [8.725, 8.149, 23.276], [0.666, 8.153, 23.221], [7.281, 4.652, 21.749], [9.778, 4.606, 19.541], [8.383, 4.612, 18.097], [0.453, 2.817, 19.131], [9.618, 4.029, 12.3], [1.117, 6.869, 14.21], [6.534, 1.92, 15.399], [5.05, 2.275, 13.654], [0.673, 8.782, 15.594], [7.051, 9.772, 17.463], [3.366, 6.374, 14.982], [9.088, 8.136, 15.869], [4.948, 3.431, 16.971], [1.735, 0.771, 13.427], [5.04, 4.511, 14.043], [1.817, 1.129, 19.619], [9.961, 3.419, 17.31], [7.455, 4.445, 15.982], [6.181, 8.963, 12.518], [1.768, 6.434, 17.652], [2.946, 1.018, 17.108], [10.094, 7.016, 12.08], [8.777, 5.972, 15.081]]}, "notes_on_the_results": {"known_limit": "Where our DFT code holds a lanthanide's 4f shell in the core, it uses pslibrary's PAW files with an added f projector. That projector was set by agreement with VASP, so a repeat in VASP isn't wholly independent. "}, "run_times": ["melt and quench of 2 cells with the learned potential PET-MAD, 64 runs (163 atoms): 2,043 to 5,479 s each on 4 vCPUs (AMD EPYC, Intel Xeon).", "r²SCAN relaxation in our DFT code, 127 runs (163 atoms): 131 to 1,026 s each on 16 vCPUs (AMD EPYC, Intel Xeon).", "HSE06 single point in our DFT code, 4 runs (163 atoms): 568 to 912 s each on 16 vCPUs (AMD EPYC, Intel Xeon)."]}